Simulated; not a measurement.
{"formula": "Mg2Rh2PdZn5", "space_group": "P4/mbm", "property": "optical response and colour of a metal", "method": {"name": "r²SCAN", "program": "dft", "known_error": "In our tests on 21 metals, its reflectance near 633 nm missed the measured one by 4 percentage points in the median, but by 19 to 28 in copper, TiN and AuAl₂, and in an earlier test by 38 in VN."}, "notes": ["The spectrum is that of independent particles, without local fields or spin–orbit coupling. The free electrons' damping isn't calculated, but taken as 0.1 eV. The transitions between bands are smeared by 0.1 eV, and their lifetimes, which would smooth peaks and dips, are left out.", "A reflectance is a flat surface's at normal incidence, and the colour is that of its mirror reflection in daylight. They and ε are means over polarisations. The film is free-standing and has that mean ε, and the sunlight is AM1.5G. The sphere is far smaller than the wavelength, and a value for a range is a mean over photon energy. The dip is the lowest clear local minimum from 390 to 750 nm, and its place is only rough.", "The lowest plasmon is taken as the first energy at which ε₁ rises through zero with an ε₂ under 2, or under 5 if that zero is sharp. The strongest peak of energy loss can lie far higher. Over 8 eV ε₁ often grazes zero, so the plasmon can be many eV wide, and another zero could have counted. Its energy hasn't been tested against measurement."], "structure": {"cell": {"a": 8.903, "c": 3.892}, "sites": [["Mg", "4g", 0.1709, 0.6709, 0], ["Rh", "4g", 0.3752, 0.8752, 0], ["Pd", "2a", 0, 0, 0], ["Zn", "2c", 0, 0.5, 0.5], ["Zn", "8j", 0.0707, 0.1976, 0.5]], "relaxed_in": "r²SCAN", "starting_structure": "a calculated one from the Alexandria database"}, "values": {"unscreened_plasma_energy_of_free_electrons_eV": 4.12, "least_unscreened_plasma_energy_over_polarisations_eV": 3.69, "polarisation_of_plasmon_and_onset": "along c", "lowest_plasmon_eV": 14.05, "interband_onset_eV": null, "reflectance_percent": {"450 nm": 43, "550 nm": 53, "633 nm": 57, "650 nm": 58}, "permittivity_at_633_nm": {"ε1": -5.4, "ε2": 14}, "dip_in_reflectance": {"wavelength_nm": 400, "reflectance_percent": 39}, "interband_ε2": {"0.5 eV": 75, "0.75 eV": 57, "1 eV": 28, "1.25 eV": 20, "1.5 eV": 22, "2 eV": 14, "3 eV": 9.4, "5 eV": 7.0}, "plasmonic_quality_−ε1/ε2_at_633_nm": 0.38, "colour_CIELAB": {"L*": 78, "a*": 2, "b*": 11, "C*": 11}, "sunlight_absorbed_by_an_opaque_piece_percent": 39, "daylight_through_a_10_nm_film_percent": 35, "width_of_hyperbolic_range_eV": 0.0, "absorption_of_a_small_sphere_in_water_um2_per_um3": {"400 to 700 nm": 22, "700 to 1350 nm": 5.8}, "mean_interband_ε2_from_800_to_2500_nm": 38}, "ground_state": {"method": "r²SCAN", "program": "dft", "energy_above_hull_meV_per_atom": 75, "magnetic_order": "none"}, "notes_on_the_results": {"notes": ["The free electrons' plasma energy is 4.12 eV (3.7 across c and 4.9 along c). The plasmon is given for light polarised along c, where the crystal conducts best. That polarisation's ε₁ first rises through zero at 3.01 eV, but with an ε₂ of 10 that is too damped to count as a plasmon. The lowest zero that is sharp, or has little loss, is the plasmon at 14.05 eV.", "Up to 8 eV, the mean ε₂ of the transitions between bands has a local peak of 12 at 3.8 eV. For light polarised along c, the ε₂ of the transitions between bands is already over 1 at 0.3 eV, the lowest energy that is looked at, so no onset is given. A clear window, in which it stays under 1 just above the plasmon, is looked for only where the plasmon lies under 5 eV.", "At 633 nm, depending on the polarisation, it reflects 54% across c and 64% along c, a contrast of 9 points by the unrounded values.", "The absorption of a small sphere of it in water has no strong, clear peak between 0.5 and 5 eV, but rises to 76 μm² per μm³ by 5 eV. The sphere's plasmon needs ε₁ near −3.5 and a small ε₂.", "From 3.23 eV to 3.90 eV, ε₁ is negative for one polarisation and positive for another, and that is the widest of several such stretches. But to count as hyperbolic it has to be larger in size than ε₂ in both, and no such range is 0.05 eV wide. Within that stretch it comes nearest at 3.59 eV, where ε is 2.5 + 11i across c and −2.8 + 13i along c."]}, "run_times": {"this_property": ["r²SCAN single point with independent-particle optics (20 atoms, 192 k-points, 96-point k-mesh for the optics, 258 bands, k·p interpolation between the k-points): 5.5 min on 4 vCPUs (Intel Xeon)."]}}